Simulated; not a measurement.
{"formula": "C18H8Ag3N3O3", "space_group": "C2/c", "property": "refractive index and optical absorption", "method": {"name": "r²SCAN+rVV10 by independent particles, moved to HSE06's gap, without excitons, local fields, phonons or spin–orbit coupling", "program": "dft", "known_error": "In our tests on 54 crystals with direct gaps over 1.2 eV, it missed the refractive index measured below the gap by 3% on average, while Abbe numbers were about a quarter too high, and absorption near the edge was often only half the measured."}, "notes": ["Local fields would lower the index and the absorption most for light polarised perpendicular to its chains.", "The onsets share the error of HSE06's gap. In our tests on 80 compounds of Cu or Ag, HSE06 missed the measured gap by 0.35 eV on average, and was usually too narrow.", "Coordinates of k are in the reciprocal axes of the conventional cell.", "The remaining notes are on the crystal's structure and ground state.", "r²SCAN+rVV10 puts Cu's and Ag's filled d levels too high, so such a compound's gap is typically 0.6 to 1.1 eV too narrow, and can close."], "structure": {"cell": {"a": 19.241, "b": 13.38, "c": 6.727, "beta": 101.43}, "sites": [["Ag", "4e", 0, 0.0931, 0.25], ["Ag", "8f", 0.0934, 0.0633, 0.978], ["C", "8f", 0.1095, 0.0865, 0.3218], ["C", "8f", 0.108, 0.3569, 0.3866], ["C", "8f", 0.1306, 0.3898, 0.5851], ["C", "8f", 0.1566, 0.3398, 0.2632], ["C", "8f", 0.1741, 0.0961, 0.3825], ["C", "8f", 0.2022, 0.4057, 0.6628], ["C", "8f", 0.2209, 0.1598, 0.7832], ["C", "8f", 0.2285, 0.3557, 0.3404], ["C", "8f", 0.2473, 0.1109, 0.4573], ["O", "4e", 0, 0.8566, 0.25], ["O", "8f", 0.0271, 0.2843, 0.908], ["N", "4e", 0, 0.7598, 0.25], ["N", "8f", 0.1787, 0.1704, 0.8826], ["H", "8f", 0.0523, 0.3426, 0.329], ["H", "8f", 0.0922, 0.4014, 0.681], ["H", "8f", 0.1393, 0.3128, 0.1096], ["H", "8f", 0.22, 0.4299, 0.8181]], "relaxed_in": "r²SCAN+rVV10", "starting_structure": "a measured one from the Crystallography Open Database"}, "values": {"refractive_index_at_long_wavelengths": 1.98, "electronic_permittivity": 3.93, "refractive_index_at_589_nm": 2.1, "refractive_index_at_589_nm_by_polarisation": {"along b": 1.77, "at 4° from c": 2.09, "nearly perpendicular to the bc plane": 2.39}, "birefringence_at_long_wavelengths": 0.513, "birefringence_at_589_nm": 0.623, "abbe_number": 9.9, "onset_of_direct_absorption_at_1_per_μm_eV": 2.99, "onset_above_band_gap_eV": 0.1, "onset_of_direct_absorption_at_10_per_μm_eV": 3.48, "direct_absorption_at_589_nm_per_μm": 0, "efficiency_of_an_ideal_solar_cell_0.5_μm_thick_by_direct_absorption_percent": 4.5}, "ground_state": {"method": "r²SCAN+rVV10", "program": "dft", "energy_above_hull_meV_per_atom": 529, "magnetic_order": "none"}, "notes_on_the_results": {"notes": ["Every transition is moved up by 0.75 eV, which makes the least direct gap 2.98 eV, as in HSE06. The band gap in HSE06 is 2.89 eV, and without phonons nothing is absorbed between the two.", "The transition across r²SCAN+rVV10's least direct gap, at the zone-boundary point k = (1, 0, 0), is forbidden or nearly so: its Kane energy 2|p|²/m is under 0.01 eV. The first transition at that point whose mean Kane energy is 1 eV or more lies 0.37 eV higher.", "Some polarisation reaches 1 per μm at 2.98 eV, and at 3.28 eV all of them do, a spread of 0.30 eV. The first polarisation lies at 49° from c and the last along b, 90° apart.", "Up to 10 eV, the mean ε₂, smoothed by 0.1 eV, has peaks of 5.1 at 4.9 eV, 3.4 at 5.5 eV, 3.3 at 6.4 eV and 2.2 at 9.1 eV.", "Sunlight (AM1.5G) offers 2.5 mA/cm² above the band gap of 2.89 eV, of which a film 500 nm thick on a mirror, with no reflection at its front, absorbs 1.9 by direct transitions. With only the radiative loss of a perfect absorber with that gap, a film's efficiency would be 4.5%."]}, "run_times": {"this_property": ["HSE06 single point with band energies (70 atoms, 12 k-points, bands at 3 k-points): 51 s on 32 vCPUs (AMD EPYC).", "r²SCAN+rVV10 single point with independent-particle optics (70 atoms, 30 k-points, 15-point k-mesh for the optics, 360 bands, k·p interpolation between the k-points): 66 s on 16 vCPUs (AMD EPYC).", "r²SCAN+rVV10 single point with independent-particle optics (70 atoms, 30 k-points, 1 k-point for the optics, 95 empty bands): 56 s on 16 vCPUs (AMD EPYC).", "Together these used 60 vCPU-minutes."]}}